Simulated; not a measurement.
{"property": "XPS core-level shifts at a defect", "host": "In₀.₅Ga₀.₅As, with In and Ga in alternate (001) planes (the real alloy is mostly random)", "formula": "InGaAs2", "space_group": "P-4m2", "defect": "Zn on a site of Ga next to a vacancy of As", "symbol": "Zn_Ga–v_As(+2)", "charge": 2, "series": ["Core-level shifts of Zn in In₀.₅Ga₀.₅As, with In and Ga in alternate (001) planes (the real alloy is mostly random)", "Core-level shifts of the host's atoms around a guest on a site of Ga next to a vacancy of As in In₀.₅Ga₀.₅As, with In and Ga in alternate (001) planes (the real alloy is mostly random)"], "method": "Every value is calculated by DFT, and not measured, in the plane-wave PAW program VASP 6.6.1. The cell has 216 sites, on a lattice from r²SCAN in our DFT code, with one mean-value k-point, a cutoff of 410 eV, a finer grid for the density than usual and the PAW files As_GW, Ga_GW, In and Zn. The In that gets a hole has In_d instead, whose d shell is in the valence, both with the hole and without, but not in the relaxation or the table of atoms. The start is the lowest state of this charge in an earlier search of many sites, shapes and spins, in r²SCAN and HSE06. Its relaxation is in the meta-GGA r²SCAN, as a closed shell. That state's bonds, charges and core levels are used to choose at most three atoms, within 5.5 Å of the defect. On that structure, r²SCAN, the screened hybrid HSE06 and the GGA PBEsol give each one's binding energy as the difference of two total energies (ΔSCF), without and with a whole core hole. Its electron leaves the cell, the valence electrons relax, and the atoms and the other core electrons are held. The hole has no spin, and there is no spin–orbit coupling. Such an energy holds a constant of the PAW file, so only its shift is given, from a reference in the same supercell. Our own code aligns each cell with the perfect one by its far atoms' core levels, and takes out the potential of a charged defect's images, as Kumagai and Oba's point charges (Phys. Rev. B 89, 195205) in the crystal's calculated static permittivity. Bader charges are from critic2, with the smooth valence density summed in the whole density's basins, so they can differ from all-electron ones. The warm-ups start from neutral atoms' density, which in a charged cell draws a harmless warning from VASP's mixer (BRMIX).", "definitions": "A positive shift is to a higher binding energy. It's that between two peaks of one sample, with one Fermi level, in the limit of few defects. A defect that moves the Fermi level also moves all the peaks together, which isn't counted. A charged defect's own potential is counted, with no screening by free carriers or by a nearby defect of the other sign. The initial-state part is from the Kohn–Sham core level in the ground state, and the screening part is the rest, which is negative where the electrons screen the hole better than at the reference. The final state is the one that an SCF with a closed shell reached, and there are no satellites, widths or intensities. Few atoms lie beside a dilute defect, so a shift doesn't show that its peak could be seen. A small v is a vacancy.", "lab_check": "This method missed its lab check, whose mark was a mean miss of 25%. On 36 shifts of a host's atom with one or two known bonds changed, r²SCAN's mean miss was 0.63 eV, or 56% of the measured shifts' mean size (59% in HSE06 and 52% in PBEsol). Of the 34 that were measured at 0.3 eV or more, it gave 33 the right sign and 1 almost no shift, but it gave the smaller shift of Si–H in silicon the wrong sign. All are lines of O, C, Si, Ge or As, so no metal's line was checked, and none was measured at a lone defect in a bulk crystal. They are of the same bond at a surface, at an interface or in a film, where its strain, screening and charge differ. Our shift was too large in 13 of the 14 where our defect was charged (mostly O–H), and too small in 15 of the 22 where it was neutral. On 6 shifts between two forms of a guest, mostly in heavily doped or implanted samples, r²SCAN's mean miss was 2.55 eV (89%), with every sign right. Most of that miss is from two shifts in SiO₂ between forms of opposite charge, which it made about 2.5 times too large.", "known_error": "In our tests in r²SCAN, a cell about twice as large moved 35 shifts at 16 charged defects by a mean 0.02 eV (1.5% of their mean size) and at most 0.08, and 12 shifts at 6 neutral ones by a mean 0.04 eV (6%) and at most 0.15, at a deep defect in silicon. A cutoff of 600 eV with harder PAW files for the light elements moved 20 shifts by a mean 0.01 eV (0.7%). Like atoms' core levels in the perfect cells differ by up to 0.04 eV, and mostly by under 0.01, so a shift of under 0.1 eV means little. Searching 61 defects again, with three times the random moves, found a lower state at 7 of their 183 stable charges (4%).", "notes": ["With one k-point, atoms that should be alike beside a deep defect in silicon can differ in their places and shifts, and the most shifted of them is the one given. This host's narrow gap probably gives it the same error.", "This PAW file for As freezes the shallow 3d shell that holds the hole, which can put its shifts off, above all beside O or F. "], "lines": [{"line": "Zn 2p", "atom": "Zn1", "which": "the defect's own Zn", "neighbours_in_r²SCAN": "3 As at 2.39 to 2.40 Å", "Bader_charge_in_r²SCAN_e": 0.54, "against": "the line of Zn_Ga(-1) in the same crystal", "shift_eV": {"r²SCAN": 1.09, "HSE06": 1.13, "PBEsol": 1.0}, "agreement_between_methods": "The three methods agree on the sign. They span 0.13 eV, or 12% of their mean size.", "parts_in_r²SCAN_eV": {"initial_state": 1.0, "screening": 0.09}, "alignment_and_images_included_in_r²SCAN_eV": 0.43, "reference_sites_in_r²SCAN": [{"neighbours": "4 As at 2.47 Å", "Bader_charge_e": 0.58}]}, {"line": "As 3d", "atom": "As4", "which": "the As whose bonds the defect changes most, or one of several such, which is on or near a site of its own, 2.4 Å from the nearest part of the defect", "neighbours_in_r²SCAN": "1 Zn at 2.40 Å, 1 Ga at 2.45 Å and 2 In at 2.61 to 2.64 Å", "Bader_charge_in_r²SCAN_e": -0.71, "against": "the line of As in the perfect crystal", "shift_eV": {"r²SCAN": 0.21, "HSE06": 0.2, "PBEsol": 0.21}, "agreement_between_methods": "The three methods agree on the sign. They span 0.01 eV, or 5% of their mean size.", "parts_in_r²SCAN_eV": {"initial_state": 0.18, "screening": 0.03}, "alignment_and_images_included_in_r²SCAN_eV": 0.25, "reference_sites_in_r²SCAN": [{"neighbours": "2 Ga at 2.48 Å and 2 In at 2.63 Å", "Bader_charge_e": -0.69}]}, {"line": "In 3d", "atom": "In7", "which": "the In whose bonds the defect changes most, or one of several such, which is on or near a site of its own, 3.1 Å from the nearest part of the defect", "neighbours_in_r²SCAN": "3 As at 2.57 to 2.58 Å", "Bader_charge_in_r²SCAN_e": 0.66, "against": "the line of In in the perfect crystal", "note": "With the hole the lowest empty level lies only 0.19 eV in r²SCAN and 0.11 eV in PBEsol above the highest filled one, at this k-point. So some charge may have fallen towards that hole, or another final state may lie close by, and this shift is less sure.", "shift_eV": {"r²SCAN": 0.98, "HSE06": 1.06, "PBEsol": 0.9}, "agreement_between_methods": "The three methods agree on the sign. They span 0.16 eV, or 16% of their mean size.", "parts_in_r²SCAN_eV": {"initial_state": 1.0, "screening": -0.02}, "alignment_and_images_included_in_r²SCAN_eV": 0.25, "reference_sites_in_r²SCAN": [{"neighbours": "4 As at 2.63 Å", "Bader_charge_e": 0.71}]}], "structure_in_r²SCAN": {"shape": "One Zn lies 0.57 Å from a 4-fold site of Ga, with 3 As at 2.39 to 2.40 Å. A 4-fold site of As is empty, 3.05 Å from the Zn.", "largest_force_eV_per_Å": 0.03, "triplet_above_the_closed_shell_at_this_structure_and_k_point_eV": 0.96, "nearest_and_most_shifted_atoms": {"columns": "atom, x, y and z (Å from the defect's middle), Bader charge (e), and initial-state shift (eV; As 3d, Ga 2p, In 3d and Zn 2p) from its own site in the perfect crystal, or for one of the defect's own atoms from its reference. The initial-state shifts of Ga and In are rough here, with the d shell frozen, which has moved them by up to 0.6 eV, or more than their size", "rows": ["Zn1 1.281 0.002 0.830 +0.54 +1.00", "As2 2.969 0.004 -0.854 -0.71 +0.11", "As3 0.772 2.097 1.885 -0.71 +0.18", "As4 0.770 -2.098 1.882 -0.71 +0.18", "Ga5 -3.872 -0.002 0.871 +0.62 +0.88", "In6 -1.260 2.471 -2.726 +0.66 +1.07", "In7 -1.260 -2.471 -2.731 +0.66 +1.08", "In8 2.855 -2.099 3.493 +0.70 +0.24", "In9 2.858 2.099 3.494 +0.71 +0.24", "Ga10 5.013 -0.004 0.511 +0.68 +0.15", "As11 -3.350 -2.104 1.918 -0.68 +0.56", "As12 -3.351 2.100 1.920 -0.69 +0.55", "As13 -1.276 -4.132 -0.759 -0.67 +0.61", "As14 -1.277 4.136 -0.757 -0.67 +0.61", "Ga15 0.855 4.162 0.571 +0.69 +0.31", "In16 2.944 -2.088 -2.400 +0.72 +0.30", "As17 -3.423 2.060 -4.067 -0.68 +0.56", "As18 -3.424 -2.069 -4.070 -0.68 +0.56"]}, "references": {"Zn_Ga(-1)": "One Zn lies on a 4-fold site of Ga, with 4 As at 2.47 Å."}, "primitive_cell_Å": ["4.1530 0.0000 0.0000", "0.0000 4.1530 0.0000", "0.0000 0.0000 5.9224"], "supercell_matrix": [[3, -3, 0], [3, 3, 0], [0, 0, 3]], "nearest_image_Å": 17.6}, "run_times": ["r²SCAN relaxation in VASP, with core levels and a triplet's single point, 2 runs (215 to 216 atoms): 1,536 to 2,477 s each on 16 vCPUs (AMD EPYC).", "r²SCAN relaxation of the perfect cell in VASP, with core levels (216 atoms): 1,506 s on 16 vCPUs (AMD EPYC).", "r²SCAN single point in VASP, and its Bader charges in critic2, 3 runs (215 to 216 atoms): 931 to 1,458 s each on 16 vCPUs (AMD EPYC, Intel Xeon).", "r²SCAN single points without a core hole and with each, in VASP, from a semilocal warm-up, 5 runs (215 to 216 atoms): 1,099 to 3,176 s each on 16 vCPUs (AMD EPYC, Intel Xeon).", "HSE06 single point without a core hole, in VASP, from a semilocal warm-up, 5 runs (215 to 216 atoms): 1,691 to 3,449 s each on 16 vCPUs (AMD EPYC, Intel Xeon).", "HSE06 single point with a core hole, in VASP, from a semilocal warm-up, 6 runs (215 to 216 atoms): 1,949 to 3,953 s each on 16 vCPUs (AMD EPYC, Intel Xeon).", "PBEsol single points without a core hole and with each, in VASP, from a semilocal warm-up, 5 runs (215 to 216 atoms): 422 to 1,661 s each on 16 vCPUs (AMD EPYC, Intel Xeon).", "PBEsol single point without a core hole, in VASP, from a semilocal warm-up (216 atoms): 262 s on 16 vCPUs (AMD EPYC)."]}